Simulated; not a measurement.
{"formula": "CeNi2Al3", "space_group": "P6/mmm", "property": "magnetic ordering temperature, exchange couplings and magnons", "method": {"name": "r²SCAN linear response, with a classical Monte Carlo", "program": "The DFT code and UppASD 6.0.2"}, "notes": ["The spins are turned slightly, with all the electrons free to relax, and the energy is mapped on E = −Σ J e·e over pairs of unit vectors, so a positive J favours parallel spins.", "The response is on a k-mesh of 432 points, with 132 empty bands and a smearing of 0.1 eV.", "The Curie–Weiss temperature is much rougher than an ordering temperature, and can have the wrong sign where couplings compete.", "The remaining notes are on the crystal's structure and ground state.", "r²SCAN leaves the 4f electron of trivalent Ce at the Fermi level, which can make an insulator a metal. A partly filled 4f shell has several states in r²SCAN, and a calculation can end in one that is up to 0.1 eV per atom above the lowest.", "r²SCAN can give a metal moments that are too large, or that the real one lacks, and can choose the wrong order."], "caution": "Some of these results are doubtful; see the notes after them.", "values": {"neel_temperature_K": null}, "structure": {"cell": {"a": 5.267, "c": 4.023}, "sites": [["Ce", "1a", 0, 0, 0], ["Ni", "2c", "1/3", "2/3", 0], ["Al", "3g", 0.5, 0, 0.5]], "relaxed_in": "r²SCAN", "starting_structure": "a calculated one from the Materials Project"}, "ground_state": {"method": "r²SCAN", "program": "dft", "energy_above_hull_meV_per_atom": 13, "magnetic_order": "antiferromagnetic"}, "notes_on_the_results": {"notes": ["Because of the f moments of Ce, none of the figures below is given as a value.", "In this calculation it is a metal. Its spins are Ce 0.61 μB, with what they induce around them. Spin–orbit coupling is left out, and the functional describes the f moments of Ce badly, so what follows may be far from the truth.", "The chief couplings in meV, each with the first atom's number of such neighbours and how their spins lie: Ce–Ce +3.30 (2 at 4.02 Å, parallel), −0.77 (4 at 5.27 Å, opposed), +0.58 (2 at 5.27 Å, parallel), −0.36 (8 at 6.63 Å, opposed), +0.01 (4 at 6.63 Å, parallel), +0.21 (4 at 9.62 Å, parallel), +0.02 (8 at 9.62 Å, opposed), −0.24 (4 at 9.97 Å, parallel), −0.04 (8 at 9.97 Å, opposed), +0.31 (4 at 10.53 Å, parallel), −0.09 (2 at 10.53 Å, parallel).", "All of one atom's couplings add up to: Ce +14.5 meV. In such a sum each counts as positive where it favours this order. The model fades them out between 7 and 14 Å, and each sum is of the faded ones, though the chief couplings are given whole. Pairs that the crystal's symmetry relates have different couplings in this order, which no Heisenberg model on a rigid lattice would give. The couplings are therefore averaged for all but the magnons, and then add up to: Ce +8.85 meV. In the model, parallel spins lie 3.4 meV per spin above this order, with the structure held.", "In the model this order is stable against every small turn, so no spiral, canting or other order lies lower.", "In a classical Monte Carlo (UppASD) it orders at 19 K, against 34 K in mean field. Moments this small change their size as they turn, which the model leaves out, so the temperatures may be wrong by a factor of two or more. The Curie–Weiss temperature is +8.0 K.", "Magnons, by UppASD's linear spin-wave theory without anisotropy: their band is 75 meV wide, and long waves travel at 16 km/s. The higher magnons would be broadened by the electrons' spin flips.", "The remaining notes are on the crystal's structure and ground state.", "The crystal lies 13 meV per atom above another structure of this formula, one built by analogy with a form of LaNi₂Al₃, in space group Cmcm."]}, "run_times": {"this_property": ["r²SCAN single point (12 atoms, 105 k-points, spin-polarised, light settings): 54 s on 4 vCPUs (AMD EPYC).", "r²SCAN single point with exchange couplings (12 atoms, 432 k-points, spin-polarised): 13 min on 16 vCPUs (AMD EPYC).", "UppASD, classical Heisenberg Monte Carlo temperature scan with the model's ground state and spin waves (2 spins and 120 couplings per cell, supercells of some thousands of spins): 21 s on 16 vCPUs (AMD EPYC).", "Together these used 3.7 vCPU-hours."]}}